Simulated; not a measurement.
{"conductor": "RuAl (CsCl type)", "grain_boundary": "asymmetric 52.2° boundary (3 -4 0)/(2 -11 10) (Σ75)", "guest": "Al in place of Ru", "series": ["Al in place of Ru at the asymmetric 52.2° boundary (3 -4 0)/(2 -11 10) (Σ75) of RuAl (CsCl type)", "5.99 guests per nm² at the asymmetric 52.2° boundary (3 -4 0)/(2 -11 10) (Σ75) of RuAl (CsCl type)"], "method_of_the_energies": "Plane-wave PAW DFT in our DFT code, at 0 K, without vibrations or spin–orbit coupling. The periodic cell has 314 atoms, and two boundaries about 16 Å apart, which an inversion makes alike. r²SCAN relaxed its atoms (to 0.015 eV/Å, on a coarser mesh, and without the program's test for saddles) and its third vector. The energies are single points on a mesh of 16 k-points in the whole zone, in a single layer along the normal, with a Gaussian smearing of 0.15 eV extrapolated to none, and with the search for lower electronic states on. Those in PBEsol and RPBE are on r²SCAN's structures, scaled evenly to each method's own bulk volume. The plane waves fade out smoothly around 450 eV in r²SCAN, 450 eV in PBEsol and 450 eV in RPBE. The segregation energy is the mean cost of moving a guest to the boundary from the perfect crystal, so a negative one favours the boundary. In the perfect crystal the guest is the same antisite, which needn't be the way in which the crystal takes up that excess. That cell is fixed, and has 144 sites and 70 k-points. Any of the host's formula units that are gained or lost count at the bulk's energy. The clean boundary has the same cutoffs and k-points.", "method_of_the_resistance": "Landauer transmission at zero bias between two semi-infinite perfect crystals, from plane-wave PAW DFT in our DFT code, in r²SCAN, PBEsol and LAK (the meta-GGA of Lebeda, Aschebrock and Kümmel), all on one structure. The junction's potential comes from a slab of 460 atoms, with about 15 Å or more of each crystal, k-points that span 38 Å or more, a Gaussian smearing of 0.1 eV and no search for lower electronic states. Each crystal's potential comes from a bulk run of its own. The plane waves fade out smoothly around 450 eV in r²SCAN, 360 eV in PBEsol and 570 eV in LAK. The conductance per area, G, is averaged over the electrons' energies at 300 K, with the atoms at rest, and is summed over 50 inequivalent k-points in r²SCAN, on a fixed mesh of 12×8. With G₁ and G₂ the perfect crystals' ballistic conductances, the specific resistance is 1/G − (1/G₁ + 1/G₂)/2, a formula that takes the arriving electrons' directions to be randomised. 1 fΩ m² is 10⁻¹⁵ Ω m². The junction is one boundary of the periodic cell, cut midway to the next on each side, and not relaxed again. The program's second, refined self-consistent run was left out.", "structure_found_by": "The clean boundary is the lowest that r²SCAN relaxed after a search on learned potentials. Each of its repeats was given 8 guests. 4 independent searches, and one more from their best, made 13,086 trials on the learned NEP89 and PET-MAD-XS, many with annealing, that varied the guests' places and the host's atoms. The learned PET-MAD ranked the best, and another learned potential annealed the lowest again. r²SCAN relaxed 19 candidates, and this is the lowest that ended soundly, as the relaxation's mesh ranked them. No larger repeat was tried, and the search kept the boundary to a layer about 10 Å thick. The host could rebuild, so the added resistance includes any change of the host's own form, and the segregation energy any gain that the clean boundary's search had missed. A guest here is one more Al atom and one Ru atom fewer, on no fixed site.", "tests": "For three lone O and C atoms at such boundaries in Ru and Cu, finer meshes at the boundary changed the segregation energy by at most 0.025 eV (2.5%). A finer sum over k-points, with 15 Å of each crystal in place of 11, changed the added resistance by at most 3% of itself. Thicker grains weren't tested with a guest. Without one, grains about 1.7 times as thick changed the resistance by 7% in MoSi2, by 4% in Cu and by under 2% in seven other conductors. On 15 ordered grain boundaries in 11 conductors, 25 Å of each crystal in the slab changed the resistance by at most 0.5%. As a second code, SIESTA with TBtrans repeated 21 of our smaller general boundaries and faults in PBEsol, on the same structures and by the same formula. Of those, 9 had guests, and all were drawn at random. Our DFT code's whole resistance differed from SIESTA's by a median 0.9%, and by at most 19%.", "lab_check": "We found no usable measurement of what a known amount of an impurity adds to a boundary's resistance. On elemental metals' clean boundaries this method missed its lab check, as in earlier studies, since real polycrystals resisted up to several times as much. These energies haven't been compared with measurements.", "geometry": {"chosen": "At random, from the boundaries with unlike planes on the two sides that fit a small periodic cell, are turned by over 15° and lie over 10° from a symmetric one, leaving out those near Σ3 to Σ11. It stands for a general boundary, but isn't a draw from a real film's.", "lower grain": {"plane": "(3 -4 0)", "along_x": "[0 0 -1]"}, "upper grain": {"plane": "(2 -11 10)", "along_x": "[-1 -2 -2]"}, "disorientation_deg": 52.2, "that_smallest_equivalent_rotation's_axis_from_the_boundary's_normal_deg": 90, "sigma": 75, "largest_strain_of_either_grain_in_the_plane_percent": 0.0, "r²SCAN_lattice_constants_A": [2.983, 2.983, 2.983]}, "doubts": ["The added resistance includes any change of the host's own form, which wasn't told apart from the guests' effect.", "Some of these results are doubtful; see the notes after them."], "guests_per_nm2": 5.99, "Al_atoms_beyond_the_formula's_per_nm2": 12.0, "segregation_energy_eV": {"r²SCAN": -0.66, "PBEsol": -0.72, "RPBE": -0.66}, "resistance": {"r²SCAN": {"specific_resistance_fOhm_m2": 2.7, "conductance_per_fOhm_m2": 0.2913, "perfect_crystal's_ballistic_conductance_per_fOhm_m2": {"lower grain": 1.36, "upper grain": 1.36}, "percent_of_channels_reflected": {"lower grain": 78.5, "upper grain": 78.6}, "percent_that_must_reflect_for_want_of_a_channel_at_the_same_wavevector_of_this_cell": {"lower grain": 4.0, "upper grain": 4.0}, "change_in_the_resistance_on_every_other_k_point_percent": 0.0}, "PBEsol": {"specific_resistance_fOhm_m2": 2.62, "conductance_per_fOhm_m2": 0.2982, "perfect_crystal's_ballistic_conductance_per_fOhm_m2": {"lower grain": 1.36, "upper grain": 1.37}, "percent_of_channels_reflected": {"lower grain": 78.1, "upper grain": 78.2}, "percent_that_must_reflect_for_want_of_a_channel_at_the_same_wavevector_of_this_cell": {"lower grain": 4.0, "upper grain": 4.0}, "change_in_the_resistance_on_every_other_k_point_percent": -0.1}, "LAK": {"specific_resistance_fOhm_m2": 2.8, "conductance_per_fOhm_m2": 0.2826, "perfect_crystal's_ballistic_conductance_per_fOhm_m2": {"lower grain": 1.35, "upper grain": 1.36}, "percent_of_channels_reflected": {"lower grain": 79.1, "upper grain": 79.2}, "percent_that_must_reflect_for_want_of_a_channel_at_the_same_wavevector_of_this_cell": {"lower grain": 4.0, "upper grain": 4.0}, "change_in_the_resistance_on_every_other_k_point_percent": 0.8}}, "its_range_across_methods_as_percent_of_their_mean": 6.7, "resistivity_that_one_such_boundary_across_a_line_every_10_nm_would_add_uOhm_cm": {"r²SCAN": 27.0, "PBEsol": 26.2, "LAK": 28.0}, "the_clean_boundary": {"r²SCAN_energy_J_m2": 1.7, "specific_resistance_fOhm_m2": {"r²SCAN": 1.34, "PBEsol": 1.28, "LAK": 1.41}}, "added_resistance": {"fOhm_m2": {"r²SCAN": 1.36, "PBEsol": 1.34, "LAK": 1.39}, "as_percent_of_the_clean": {"r²SCAN": 101.2, "PBEsol": 104.9, "LAK": 98.3}, "agreement": "Every method has the resistance rise.", "fOhm_m2_on_every_other_k_point": {"r²SCAN": 1.37, "PBEsol": 1.35, "LAK": 1.41}}, "the_boundary": {"about": "In r²SCAN, against the perfect crystal with as many atoms, so that the excess volume and the changes in pairs include the change of composition. An atom is disturbed if its dozen or so nearest neighbours lie, as a root mean square, over 0.26 Å from their places on either side, where one of the wrong element counts as missing. A guest's neighbours reach to 1.25 times its shortest bond to another element, allowing for the atoms' sizes.", "the_guest_in_the_bulk": {"sort": "in an atom's place", "neighbours_A": [["Al", 2.72], ["Al", 2.72], ["Al", 2.72], ["Al", 2.72], ["Al", 2.73], ["Al", 2.73], ["Al", 2.73], ["Al", 2.73], ["Ru", 2.87], ["Ru", 2.87], ["Ru", 2.87], ["Ru", 2.87], ["Ru", 2.87], ["Ru", 2.88]], "Voronoi_volume_A3": 14.4, "Bader_charge_e": 0.77}, "host's_atoms_gained_by_each_repeat": 2, "with_the_guests": {"repeat's_area_A2": 133.5, "excess_volume_A3_per_A2": 0.41, "disturbed_atoms_per_nm2": 61.4, "thickness_of_their_layer_A": 11.5, "change_in_pairs_within_2.78_A_per_nm2": {"Al–Al": 30.7, "Al–Ru": -56.9, "Ru–Ru": 0.0}, "shortest_distances_A": {"Al–Al": {"here": 2.53, "in_the_bulk": 2.98}, "Al–Ru": {"here": 2.31, "in_the_bulk": 2.58}, "Ru–Ru": {"here": 2.85, "in_the_bulk": 2.98}}, "roomiest_hole's_distance_to_its_atoms_A": {"here": 2.22, "in_the_bulk": 1.67}}, "clean": {"repeat's_area_A2": 133.5, "excess_volume_A3_per_A2": 0.36, "disturbed_atoms_per_nm2": 35.2, "thickness_of_their_layer_A": 5.2, "change_in_pairs_within_2.78_A_per_nm2": {"Al–Al": 6.7, "Al–Ru": -33.0, "Ru–Ru": 10.5}, "shortest_distances_A": {"Al–Al": {"here": 2.46, "in_the_bulk": 2.98}, "Al–Ru": {"here": 2.38, "in_the_bulk": 2.58}, "Ru–Ru": {"here": 2.37, "in_the_bulk": 2.98}}, "roomiest_hole's_distance_to_its_atoms_A": {"here": 2.21, "in_the_bulk": 1.67}}}, "structure": {"repeat_in_the_plane_A": [[8.9491, 0.0, 0.0], [-2.983, 14.9152, 0.0]], "lower_crystal": {"fills_the_heights_below_A": -0.149, "vectors_A": [[-2.983, 0.0, 0.0], [0.0, -14.9152, 0.0], [0.0, -4.1763, 0.5966]], "atoms_A": [["Ru", 1.492, 7.458, 0.0], ["Al", 0.0, 9.546, -0.298]]}, "atoms_between_A": [["Ru", 4.409, 7.455, -0.003], ["Ru", -1.492, 7.458, 0.0], ["Ru", 1.557, 7.46, 0.003], ["Al", 2.983, 5.338, 0.277], ["Al", 5.97, 5.381, 0.285], ["Al", 0.0, 5.383, 0.287], ["Ru", 4.475, 3.28, 0.61], ["Ru", 1.483, 3.284, 0.613], ["Ru", 7.465, 3.308, 0.613], ["Al", 5.974, 1.201, 0.895], ["Al", -0.001, 1.2, 0.909], ["Al", 2.97, 1.196, 0.915], ["Ru", 1.491, 14.019, 1.173], ["Ru", -1.5, 14.006, 1.175], ["Ru", 4.473, 14.019, 1.176], ["Al", -0.013, 11.905, 1.454], ["Al", 2.993, 11.924, 1.47], ["Al", 5.967, 11.91, 1.478], ["Ru", 1.499, 9.847, 1.811], ["Ru", 4.479, 9.844, 1.817], ["Ru", -1.492, 9.774, 1.891], ["Al", 5.885, 7.736, 1.998], ["Al", 0.089, 7.741, 2.007], ["Al", 2.996, 7.777, 2.177], ["Ru", 1.516, 5.663, 2.375], ["Ru", 4.462, 5.667, 2.376], ["Ru", 7.467, 5.74, 2.445], ["Al", 5.961, 3.6, 2.701], ["Al", 2.971, 3.572, 2.717], ["Al", 0.012, 3.594, 2.721], ["Ru", 7.446, 1.519, 2.973], ["Ru", 4.48, 1.507, 2.976], ["Ru", 1.473, 1.498, 3.008], ["Al", -0.02, 14.341, 3.248], ["Al", 5.944, 14.334, 3.253], ["Al", 2.985, 14.355, 3.255], ["Ru", 1.483, 12.263, 3.519], ["Ru", -1.476, 12.227, 3.535], ["Ru", 4.457, 12.27, 3.561], ["Al", 0.085, 10.243, 3.903], ["Al", 5.885, 10.273, 3.918], ["Al", 3.007, 10.139, 3.933], ["Al", -1.493, 8.083, 4.213], ["Ru", 1.415, 8.057, 4.229], ["Ru", 4.618, 8.092, 4.25], ["Al", 5.865, 5.833, 4.417], ["Al", 0.133, 5.827, 4.428], ["Al", 3.001, 5.967, 4.455], ["Ru", 7.451, 3.862, 4.807], ["Ru", 4.447, 3.826, 4.837], ["Ru", 1.51, 3.794, 4.929], ["Al", 2.996, 1.772, 5.055], ["Al", -0.068, 1.808, 5.08], ["Al", 5.964, 1.826, 5.101], ["Ru", 1.457, 14.666, 5.331], ["Ru", -1.538, 14.655, 5.353], ["Ru", 4.456, 14.634, 5.417], ["Al", 2.922, 12.551, 5.483], ["Al", 6.031, 12.541, 5.522], ["Al", -0.03, 12.534, 5.617], ["Ru", -1.482, 10.393, 5.977], ["Ru", 1.523, 10.47, 6.027], ["Ru", 4.497, 10.617, 6.205], ["Ru", 7.475, 6.439, 6.281], ["Al", 3.017, 8.422, 6.312], ["Al", 0.153, 8.426, 6.437], ["Al", 5.89, 8.506, 6.479], ["Ru", 1.527, 6.246, 6.551], ["Ru", 4.546, 6.303, 6.554], ["Al", 5.961, 4.178, 6.825], ["Al", -0.155, 4.304, 6.836], ["Al", 3.085, 4.321, 6.867], ["Al", 5.84, 0.214, 7.264], ["Al", -0.038, 14.854, 7.309], ["Al", -0.016, 0.127, 7.38], ["Ru", 7.451, 2.171, 7.426], ["Al", 1.446, 2.351, 7.51], ["Ru", 4.177, 2.178, 7.585], ["Ru", 1.588, 12.867, 7.653], ["Al", 4.419, 12.872, 7.659], ["Ru", -1.651, 12.884, 7.764], ["Al", 0.022, 10.739, 8.021], ["Al", 2.904, 10.531, 8.169], ["Al", 6.163, 10.66, 8.243], ["Al", 6.153, 6.559, 8.344], ["Al", 0.001, 6.422, 8.372], ["Al", 3.101, 6.673, 8.407], ["Ru", -1.378, 8.604, 8.463], ["Ru", 1.513, 8.536, 8.655], ["Ru", 4.579, 8.686, 8.69], ["Al", 5.895, 2.677, 9.448], ["Ru", 1.915, 0.851, 9.472], ["Ru", 3.798, 14.671, 9.481], ["Ru", 0.622, 3.939, 9.505], ["Al", -0.088, 13.18, 9.562], ["Al", 4.378, 0.45, 9.656], ["Al", 6.125, 13.778, 9.682], ["Al", 2.568, 12.54, 9.719], ["Al", 8.438, 1.702, 9.762], ["Al", 3.155, 3.178, 9.854], ["Ru", 4.646, 5.505, 10.077], ["Al", 7.283, 4.837, 10.285], ["Al", 1.959, 5.874, 10.547], ["Ru", -0.311, 6.964, 10.63], ["Al", 6.185, 7.486, 10.701], ["Al", -1.209, 9.607, 10.73], ["Al", 3.577, 8.001, 10.797], ["Ru", 2.831, 10.547, 10.988], ["Al", 5.235, 10.235, 10.991], ["Al", 1.186, 8.781, 11.098], ["Ru", -1.937, 12.051, 11.148], ["Al", 0.501, 11.549, 11.517], ["Al", 4.341, 12.962, 11.559], ["Ru", 1.787, 13.691, 11.601], ["Ru", 8.789, 0.127, 11.694], ["Al", -0.699, 14.409, 11.79], ["Ru", 3.801, 1.541, 11.811], ["Al", 6.302, 0.827, 11.847], ["Ru", 7.716, 2.939, 11.877], ["Al", 1.29, 2.213, 11.89], ["Al", 5.237, 3.672, 12.147], ["Ru", 2.754, 4.258, 12.156], ["Al", 0.23, 5.021, 12.403], ["Ru", 6.701, 5.745, 12.487], ["Al", 4.262, 6.301, 12.691], ["Ru", 1.825, 7.093, 12.736], ["Ru", 5.717, 8.536, 12.868], ["Al", -0.74, 7.787, 12.971], ["Al", 3.257, 9.218, 13.221], ["Ru", 0.783, 9.869, 13.229], ["Ru", 4.788, 11.26, 13.289], ["Al", -1.704, 10.621, 13.346], ["Al", 2.332, 11.96, 13.494], ["Ru", -0.183, 12.677, 13.582], ["Al", -2.658, 13.329, 13.604], ["Ru", 3.793, 14.072, 13.746], ["Al", 1.283, 14.786, 13.883], ["Ru", 1.759, 0.557, 13.938], ["Al", 8.227, 1.261, 13.969], ["Ru", 5.752, 1.947, 14.048], ["Al", 3.271, 2.607, 14.154], ["Ru", 0.785, 3.309, 14.206], ["Al", 7.252, 3.994, 14.311], ["Ru", 4.758, 4.673, 14.499], ["Al", 2.279, 5.361, 14.572], ["Ru", -0.218, 6.075, 14.712], ["Al", 6.24, 6.809, 14.807], ["Ru", 3.768, 7.474, 14.933], ["Al", 1.284, 8.17, 15.075], ["Ru", -1.218, 8.92, 15.145], ["Al", 5.244, 9.608, 15.247], ["Ru", 2.77, 10.315, 15.411], ["Al", 0.267, 11.02, 15.507], ["Ru", -2.213, 11.705, 15.58], ["Al", 4.267, 12.388, 15.636], ["Ru", 1.793, 13.07, 15.771], ["Al", -0.692, 13.753, 15.844], ["Ru", 5.765, 14.456, 15.892], ["Al", 6.252, 0.236, 16.018]], "upper_crystal": {"fills_the_heights_above_A": 16.067, "vectors_A": [[-8.9491, 0.0, 0.0], [2.983, -14.9152, 0.0], [3.9774, 1.3921, 0.1989]], "atoms_A": [["Ru", 8.738, -0.46, 15.918], ["Al", 6.252, 0.236, 16.018]]}}, "notes_on_the_results": {"doubts": ["Fewer than two of the independent searches ended on a form that r²SCAN puts within 0.03 J/m² of this one, so a lower one may well exist.", "The disturbed atoms spread over 12 Å, which leaves on average only 5 Å of undisturbed crystal between one boundary and the next, so thicker grains may give other values.", "In PBEsol: a crystal's potential in the slab strays from its bulk's by over 0.15 eV somewhere, so the slab may be too short."]}, "run_times": ["search for the boundary's low forms, on the learned potentials NEP89, PET-MAD-XS and PET-MAD, 5 runs: 7,573 to 7,636 s each on 32 vCPUs (AMD EPYC, Intel Xeon).", "anneals by molecular dynamics, and relaxations with a learned potential, and not DFT, 3 runs (310 to 322 atoms): 273 to 691 s each on one shared H100.", "r²SCAN relaxation of a form of the boundary, in our DFT code, 19 runs (298 to 322 atoms): 12 to 24 s each on one H100.", "r²SCAN relaxation of the guest in the perfect crystal, in our DFT code (144 atoms): 9 s on one H200.", "r²SCAN single point of the perfect supercell, in our DFT code, 2 runs (144 atoms): 6 to 78 s each on one H200.", "r²SCAN single point of the guest in the perfect crystal, in our DFT code (144 atoms): 51 s on one H200.", "PBEsol relaxation of the bulk, in our DFT code (2 atoms): 6 s on 16 vCPUs (AMD EPYC).", "PBEsol single point of the guest in the perfect crystal, in our DFT code (144 atoms): 29 s on one H200.", "PBEsol single point of the perfect supercell, in our DFT code (144 atoms): 38 s on one H200.", "RPBE relaxation of the bulk, in our DFT code (2 atoms): 6 s on 16 vCPUs (AMD EPYC).", "RPBE single point of the guest in the perfect crystal, in our DFT code (144 atoms): 31 s on one H200.", "RPBE single point of the perfect supercell, in our DFT code (144 atoms): 51 s on one H200.", "r²SCAN single point of the bicrystal with its guests, in our DFT code (314 atoms): 183 s on one H100.", "r²SCAN single points of the grains' perfect crystals, in our DFT code (2 atoms): 13 s on one H200.", "PBEsol single point of the bicrystal with its guests, in our DFT code (314 atoms): 59 s on one H100.", "PBEsol single points of the grains' perfect crystals, in our DFT code (2 atoms): 15 s on one H200.", "RPBE single point of the bicrystal with its guests, in our DFT code (314 atoms): 59 s on one H100.", "RPBE single points of the grains' perfect crystals, in our DFT code (2 atoms): 13 s on one H200.", "r²SCAN single point of the bicrystal, in our DFT code (310 atoms): 203 s on one H100.", "PBEsol single point of the bicrystal, in our DFT code (310 atoms): 52 s on one H200.", "RPBE single point of the bicrystal, in our DFT code (310 atoms): 77 s on one H200.", "r²SCAN transmission in our DFT code, 2 runs (458 to 460 atoms): 359 to 419 s each on one H100.", "PBEsol transmission in our DFT code, 2 runs (458 to 460 atoms): 315 to 316 s each on one H100.", "LAK transmission in our DFT code (460 atoms): 912 s on one H100.", "LAK transmission in our DFT code (458 atoms): 441 s on one H200."]}